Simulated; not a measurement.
{"formula": "BaCaO2", "space_group": "Pnma", "property": "point defect", "of": {"defect": "Ce on Ca's site"}, "method": {"name": "HSE06 supercell at one k-point, with the atoms held where r²SCAN left them after a search in PBEsol, and corrected for its size", "program": "VASP 6.6.1, with our DFT code for the band gap and the permittivities, and pydefect 0.10.1 for the correction", "known_error": "Levels of a 4f shell weren't checked against measurement, but in r²SCAN Eu's lay 1.1 and 2.9 eV nearer the valence band, in two crystals, than an empirical model of spectra puts them."}, "notes": ["Charges from +2 to 0 were calculated, in a supercell of 64 atoms whose images lie 9.7 Å apart. There, at one mean-value k-point, away from Γ, VASP relaxed eleven defect structures with PBEsol, and then, with r²SCAN, the best at each charge that the defect held. A relaxation stops, often at its first step in the second functional, once it is predicted to gain under 4 meV more in the first or 8 meV in the second, and that gain is counted. One that runs out of steps may have up to 50 meV left. The size correction (after Kumagai and Oba) uses a static permittivity of 15.0 to 18.8 by axis.", "Each charge's spin was chosen at a k-point that splits degenerate levels, and in PBEsol unless another came close there, so a higher one may be the true one. Only the nearest neighbours are listed, so longer bonds may be left out.", "The remaining notes are on the crystal's structure and ground state.", "The gap in r²SCAN is typically 20 to 30% too narrow, by our tests."], "caution": "Some of these results are doubtful; see the notes after them.", "values": {"host_band_gap_eV": 4.27, "stable_charges": [2, 1, 0], "further_charges_may_be_stable": true, "transition_levels": [{"charges": "+2/+1", "above_valence_band_eV": 2.2, "below_conduction_band_eV": 2.07}, {"charges": "+1/0", "above_valence_band_eV": 4.03, "below_conduction_band_eV": 0.24}]}, "structure": {"cell": {"a": 6.256, "b": 3.713, "c": 12.127}, "sites": [["Ba", "4c", 0.0896, 0.25, 0.1421], ["Ca", "4c", 0.413, 0.25, 0.8926], ["O", "4c", 0.1561, 0.25, 0.752], ["O", "4c", 0.2158, 0.25, 0.4817]], "relaxed_in": "r²SCAN", "starting_structure": "a calculated one from the Materials Project"}, "ground_state": {"method": "r²SCAN", "program": "our DFT code", "energy_above_hull_meV_per_atom": 59, "magnetic_order": "none"}, "notes_on_the_results": {"notes": ["VASP then ran HSE06 on three of the defect's structures and on the perfect cell, with the atoms held. Those are the states that were stable in r²SCAN or might become so, with any other spin that lay lowest in PBEsol but that neither of the two could hold, and the hybrid hasn't tested any other charge. The valence-band top is the perfect cell's highest level, moved by r²SCAN's step from its k-point to the true top, and the gap of 4.3 eV is HSE06's by our DFT code.", "As the Fermi level rises through the gap, the defect's charge goes from +2 to +1, then 0. (+2/+1) lies 2.20 eV above the valence-band top and 2.07 eV below the conduction-band bottom. (+1/0) lies 4.03 eV above the valence-band top and 0.24 eV below the conduction-band bottom. No negative state was found to be stable in the gap.", "Counting from the valence-band top, the study from r²SCAN's energies, in the same gap, has (+2/+1) at 2.43 eV; (+1/0) at 3.87 eV.", "At a charge of +2, it has 5 O at 2.18 to 2.27 Å, where Ca had 5 O at 2.29 to 2.43 Å. At a charge of +1, with one unpaired electron and 93% of the atoms' spin on one Ce, it has 5 O at 2.28 to 2.39 Å, where Ca had 5 O at 2.29 to 2.43 Å. At a charge of 0, with two unpaired electrons and 77% of the atoms' spin on one Ce, it has 5 O at 2.33 to 2.45 Å, where Ca had 5 O at 2.29 to 2.43 Å.", "Where Ce has a partly filled d or f shell, its levels are less sure, since its structures and spins come from semilocal functionals, and a hybrid too can misplace such a shell. Spin–orbit coupling is left out, though it is strong in the f shell of Ce. No run was made at a negative charge, since the search stops where PBEsol shows no level of the defect's own for more electrons, so such a state isn't ruled out.", "HSE06 often makes so wide a gap too narrow, by a few tenths of an eV or, in the widest, by over 2 eV, so levels may lie further from one edge or both than is given, and one just inside the true gap may be missed."]}, "run_times": {"this_property": ["Our DFT code, r²SCAN single point (16 atoms, 30 k-points): 11 s on 4 vCPUs (AMD EPYC).", "Our DFT code, HSE06 single point with band energies (16 atoms, 30 k-points, bands at 1 k-point): 40 s on 16 vCPUs (AMD EPYC).", "Our DFT code, r²SCAN single point with band energies (16 atoms, 64 k-points, bands at 4 k-points): 14 s on 4 vCPUs (AMD EPYC).", "Our DFT code, r²SCAN DFPT Γ-point phonons, permittivity and Born charges with their ground state (16 atoms, 30 k-points, further k-points of its own for the field's response): 34 s on 16 vCPUs (AMD EPYC).", "pydefect, finite-size charge corrections, 9 runs: 2 to 3 s each on 4 vCPUs (AMD EPYC), summing to 23 s.", "Its runs, timed or not, include those on the perfect crystal, and the semilocal search for the defect's structures."]}}